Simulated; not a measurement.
{"series": "dissociative adsorption, as the crystal changes (reaction: B₂H₆(g) → BH₃* + BH₃(g); face: (001)-2×1; cover of the other sites: H; site: the two atoms of one dimer; strain: strained by +1.5% in its plane)", "what_changes": "the crystal", "about": "These values are gathered from the members' own records, and the series may have further members that aren't given here. A pair of members is compared in the methods that have both. The methods disagree on it if two put it in opposite orders, each by more than any stated margin, and it's otherwise too close to tell if one is within that margin. Signs are counted likewise. A percentage is null where the mean size is within the margin. Agreement between methods doesn't show that they're right.", "quantities": [{"quantity": "the adsorption energy, in eV", "methods_and_checks": [{"for": ["Ge, at the two atoms of one dimer (bare Ge and bare Ge)"], "about": "Plane-wave PAW DFT on slabs in the DFT code, with no zero-point terms. A learned potential proposed the structures, r²SCAN+rVV10 converged them, and any other method is a single point on those. This sort of step missed our check against measurements. Against 3 measured activation energies of hydrides' and HCl's sticking on Si(001) and Ge(001), with zero-point terms added and the lowest of our mechanisms for each, r²SCAN+rVV10 was off by 0.33 eV on average (98% of their mean size), and too low in each. On the same structures the error was 0.26 eV (77%) in HSE06-D3(BJ), 0.21 eV (62%) in rev-vdW-DF2, 0.19 eV (57%) in RPBE. An apparent activation energy of sticking is only a rough measure of the saddle's energy from the gas. RPBE has no dispersion term, so can put a state that dispersion binds, as it does a large adsorbed molecule, far too high. The methods' agreement is therefore also counted without it."}, {"for": ["Si, at the two atoms of one dimer (bare Si and bare Si)"], "about": "Plane-wave PAW DFT on slabs in the DFT code, with no zero-point terms. A learned potential proposed the structures, r²SCAN+rVV10 converged them, and any other method is a single point on those. This sort of step missed our check against measurements. Against 3 measured activation energies of hydrides' and HCl's sticking on Si(001) and Ge(001), with zero-point terms added and the lowest of our mechanisms for each, r²SCAN+rVV10 was off by 0.33 eV on average (98% of their mean size), and too low in each. On the same structures the error was 0.26 eV (77%) in HSE06-D3(BJ), 0.21 eV (62%) in rev-vdW-DF2, 0.19 eV (57%) in RPBE. An apparent activation energy of sticking is only a rough measure of the saddle's energy from the gas. RPBE has no dispersion term, so can put a state that dispersion binds, as it does a large adsorbed molecule, far too high. The methods' agreement is therefore also counted without it. A value “on a cluster” is a hybrid's on the slab, corrected to the named method on a cluster that is cut from it, and so isn't independent of that hybrid's."}], "members": [{"member": "Ge, at the two atoms of one dimer (bare Ge and bare Ge)", "note": "Its own record lists a doubt.", "r²SCAN+rVV10": -0.29, "HSE06-D3(BJ)": -0.38, "rev-vdW-DF2": -0.28, "RPBE": 0.14}, {"member": "Si, at the two atoms of one dimer (bare Si and bare Si)", "r²SCAN+rVV10": -0.26, "CCSD(T) on a cluster": -0.16, "HSE06-D3(BJ)": -0.33, "rev-vdW-DF2": -0.26, "RPBE": 0.1, "ωB97M-V on a cluster": -0.29}], "agreement": {"margin": 0.03, "all methods but RPBE and CCSD(T) on a cluster and ωB97M-V on a cluster": {"on_each_member's_sign": {"agree": 2, "disagree": 0}, "on_each_pair's_order": {"agree": 0, "disagree": 0, "too_close_to_tell": 1}}, "all methods": {"on_each_member's_sign": {"agree": 0, "disagree": 2}, "on_each_pair's_order": {"agree": 0, "disagree": 1}}, "HSE06-D3(BJ) against r²SCAN+rVV10": {"on_each_member's_sign": {"agree": 2, "disagree": 0}, "on_each_pair's_order": {"agree": 0, "disagree": 0, "too_close_to_tell": 1}, "mean_difference": -0.08, "mean_absolute_difference_as_percent_of_the_mean_size": 29.1, "mean_absolute_difference_in_changes_between_members_as_percent_of_their_mean_size": null}, "rev-vdW-DF2 against r²SCAN+rVV10": {"on_each_member's_sign": {"agree": 2, "disagree": 0}, "on_each_pair's_order": {"agree": 0, "disagree": 0, "too_close_to_tell": 1}, "mean_difference": 0.005, "mean_absolute_difference_as_percent_of_the_mean_size": 1.8, "mean_absolute_difference_in_changes_between_members_as_percent_of_their_mean_size": null}, "RPBE against r²SCAN+rVV10": {"on_each_member's_sign": {"agree": 0, "disagree": 2}, "on_each_pair's_order": {"agree": 0, "disagree": 0, "too_close_to_tell": 1}, "mean_difference": 0.395, "mean_absolute_difference_as_percent_of_the_mean_size": 143.6, "mean_absolute_difference_in_changes_between_members_as_percent_of_their_mean_size": null}}}, {"quantity": "the reaction energy, in eV", "methods_and_checks": [{"for": ["Ge, at the two atoms of one dimer (bare Ge and bare Ge)"], "about": "Plane-wave PAW DFT on slabs in the DFT code, with no zero-point terms. A learned potential proposed the structures, r²SCAN+rVV10 converged them, and any other method is a single point on those. This sort of step missed our check against measurements. Against 3 measured activation energies of hydrides' and HCl's sticking on Si(001) and Ge(001), with zero-point terms added and the lowest of our mechanisms for each, r²SCAN+rVV10 was off by 0.33 eV on average (98% of their mean size), and too low in each. On the same structures the error was 0.26 eV (77%) in HSE06-D3(BJ), 0.21 eV (62%) in rev-vdW-DF2, 0.19 eV (57%) in RPBE. An apparent activation energy of sticking is only a rough measure of the saddle's energy from the gas. RPBE has no dispersion term, so can put a state that dispersion binds, as it does a large adsorbed molecule, far too high. The methods' agreement is therefore also counted without it."}, {"for": ["Si, at the two atoms of one dimer (bare Si and bare Si)"], "about": "Plane-wave PAW DFT on slabs in the DFT code, with no zero-point terms. A learned potential proposed the structures, r²SCAN+rVV10 converged them, and any other method is a single point on those. This sort of step missed our check against measurements. Against 3 measured activation energies of hydrides' and HCl's sticking on Si(001) and Ge(001), with zero-point terms added and the lowest of our mechanisms for each, r²SCAN+rVV10 was off by 0.33 eV on average (98% of their mean size), and too low in each. On the same structures the error was 0.26 eV (77%) in HSE06-D3(BJ), 0.21 eV (62%) in rev-vdW-DF2, 0.19 eV (57%) in RPBE. An apparent activation energy of sticking is only a rough measure of the saddle's energy from the gas. RPBE has no dispersion term, so can put a state that dispersion binds, as it does a large adsorbed molecule, far too high. The methods' agreement is therefore also counted without it. A value “on a cluster” is a hybrid's on the slab, corrected to the named method on a cluster that is cut from it, and so isn't independent of that hybrid's."}], "members": [{"member": "Ge, at the two atoms of one dimer (bare Ge and bare Ge)", "note": "Its own record lists a doubt.", "r²SCAN+rVV10": 0.56, "HSE06-D3(BJ)": 0.6, "rev-vdW-DF2": 0.79, "RPBE": 0.98}, {"member": "Si, at the two atoms of one dimer (bare Si and bare Si)", "r²SCAN+rVV10": -0.15, "CCSD(T) on a cluster": -0.13, "HSE06-D3(BJ)": -0.1, "rev-vdW-DF2": -0.03, "RPBE": 0.15, "ωB97M-V on a cluster": -0.23}], "agreement": {"margin": 0.03, "all methods but RPBE and CCSD(T) on a cluster and ωB97M-V on a cluster": {"on_each_member's_sign": {"agree": 1, "disagree": 0, "too_close_to_tell": 1}, "on_each_pair's_order": {"agree": 1, "disagree": 0}}, "all methods": {"on_each_member's_sign": {"agree": 1, "disagree": 1}, "on_each_pair's_order": {"agree": 1, "disagree": 0}}, "HSE06-D3(BJ) against r²SCAN+rVV10": {"on_each_member's_sign": {"agree": 2, "disagree": 0}, "on_each_pair's_order": {"agree": 1, "disagree": 0}, "mean_difference": 0.045, "mean_absolute_difference_as_percent_of_the_mean_size": 12.7, "mean_absolute_difference_in_changes_between_members_as_percent_of_their_mean_size": 1.4}, "rev-vdW-DF2 against r²SCAN+rVV10": {"on_each_member's_sign": {"agree": 1, "disagree": 0, "too_close_to_tell": 1}, "on_each_pair's_order": {"agree": 1, "disagree": 0}, "mean_difference": 0.175, "mean_absolute_difference_as_percent_of_the_mean_size": 49.3, "mean_absolute_difference_in_changes_between_members_as_percent_of_their_mean_size": 15.5}, "RPBE against r²SCAN+rVV10": {"on_each_member's_sign": {"agree": 1, "disagree": 1}, "on_each_pair's_order": {"agree": 1, "disagree": 0}, "mean_difference": 0.36, "mean_absolute_difference_as_percent_of_the_mean_size": 101.4, "mean_absolute_difference_in_changes_between_members_as_percent_of_their_mean_size": 16.9}}}]}